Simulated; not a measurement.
{"formula": "Hf2ON2", "space_group": "P1", "property": "point defect", "of": {"defect": "N vacancy", "site": ["N", "1a", 0.9758, 0.2032, 0.9232]}, "method": {"name": "DD-RSH-CAM supercell at one k-point, with the atoms held where r²SCAN left them after a search in PBEsol, and corrected for its size", "program": "VASP 6.6.1, with our DFT code for the band gap and the permittivities, and pydefect 0.10.1 for the correction", "known_error": "Seven anion vacancies' levels were 0.2 eV from measured ones on average."}, "notes": ["VASP then ran DD-RSH-CAM on three of the defect's structures and on the perfect cell, with the atoms held. Those are the states that were stable in r²SCAN or might become so, and the hybrid hasn't tested any other charge. The valence-band top is the perfect cell's highest level, moved by r²SCAN's step from its k-point to the true top, and the gap of 3.6 eV is DD-RSH-CAM's by our DFT code. These values leave out spin–orbit coupling, which hardly changes the ground state's gap. DD-RSH-CAM's share of exact exchange falls from 100% at short range to 15% at long range, which is the inverse of the crystal's electronic permittivity, and is half way between at 0.3 Å. Where a band edge is made of d levels whose shell isn't full, DD-RSH-CAM's gap can be far too wide: by 1 to 3 eV in the monoxides from MnO to NiO (Liu et al., 2020, J. Phys.: Condens. Matter 32, 015502). In our tests it is 0.7 eV too wide in TiO₂, whose shell is empty, and in LiCoO₂, whose cobalt has no moment, it is 6.5 eV where HSE06 gives 4.2.", "The remaining notes are on the crystal's structure and ground state.", "The gap in r²SCAN is typically 20 to 30% too narrow, by our tests."], "caution": "Some of these results are doubtful; see the notes after them.", "structure": {"cell": {"a": 8.689, "b": 8.705, "c": 8.704, "alpha": 109.6, "beta": 109.45, "gamma": 109.24}, "sites": [["Hf", "1a", 0, 0, 0], ["Hf", "1a", 0.0036, 0.509, 0.5024], ["Hf", "1a", 0.0485, 0.2622, 0.7332], ["Hf", "1a", 0.2193, 0.4714, 0.1884], ["Hf", "1a", 0.2426, 0.21, 0.4716], ["Hf", "1a", 0.2614, 0.7278, 0.9696], ["Hf", "1a", 0.2842, 0.9717, 0.7633], ["Hf", "1a", 0.4716, 0.1842, 0.2251], ["Hf", "1a", 0.4976, 0.427, 0.9391], ["Hf", "1a", 0.5028, 0.9376, 0.4332], ["Hf", "1a", 0.5329, 0.755, 0.7152], ["Hf", "1a", 0.7135, 0.4679, 0.6879], ["Hf", "1a", 0.7543, 0.712, 0.4826], ["Hf", "1a", 0.7638, 0.2411, 0.983], ["Hf", "1a", 0.7929, 0.9817, 0.2628], ["Hf", "1a", 0.966, 0.6921, 0.2267], ["O", "1a", 0.2181, 0.737, 0.2147], ["O", "1a", 0.2675, 0.2728, 0.2509], ["O", "1a", 0.4764, 0.4942, 0.7071], ["O", "1a", 0.5198, 0.995, 0.7045], ["O", "1a", 0.7063, 0.6915, 0.2039], ["O", "1a", 0.7351, 0.9845, 0.0087], ["O", "1a", 0.7841, 0.9939, 0.5165], ["O", "1a", 0.9798, 0.4867, 0.7519], ["N", "1a", 0.0088, 0.2545, 0.4631], ["N", "1a", 0.023, 0.7732, 0.5079], ["N", "1a", 0.0232, 0.9498, 0.2317], ["N", "1a", 0.2067, 0.9504, 0.9643], ["N", "1a", 0.2442, 0.1803, 0.7019], ["N", "1a", 0.2885, 0.71, 0.7361], ["N", "1a", 0.2988, 0.4987, 0.9874], ["N", "1a", 0.4777, 0.6789, 0.4401], ["N", "1a", 0.4879, 0.1847, 0.4888], ["N", "1a", 0.5248, 0.9567, 0.2013], ["N", "1a", 0.5279, 0.2348, 0.0209], ["N", "1a", 0.7202, 0.4496, 0.4306], ["N", "1a", 0.7634, 0.4649, 0.9413], ["N", "1a", 0.7921, 0.7531, 0.7483], ["N", "1a", 0.9758, 0.2032, 0.9232], ["N", "1a", 0.9959, 0.4529, 0.2464]], "relaxed_in": "r²SCAN", "starting_structure": "a calculated one from the Materials Project"}, "values": {"host_band_gap_eV": 3.55, "stable_charges": [3, 2, 1, 0], "further_charges_may_be_stable": true, "transition_levels": [{"charges": "+3/+2", "above_valence_band_eV": 1.55, "below_conduction_band_eV": 2.0}, {"charges": "+2/+1", "above_valence_band_eV": 2.14, "below_conduction_band_eV": 1.41}, {"charges": "+1/0", "above_valence_band_eV": null, "below_conduction_band_eV": null}]}, "ground_state": {"method": "r²SCAN", "program": "our DFT code", "energy_above_hull_meV_per_atom": 0, "magnetic_order": "none"}, "notes_on_the_results": {"notes": ["Charges from +3 to +1 were calculated, in a supercell of 80 atoms whose images lie 10.0 Å apart. There, at one mean-value k-point, away from Γ, VASP relaxed seven defect structures with PBEsol, and then, with r²SCAN, the best at each charge that the defect held. A relaxation stops, often at its first step in the second functional, once it is predicted to gain under 4 meV more in the first or 8 meV in the second, and that gain is counted. One that runs out of steps may have up to 50 meV left. The size correction (after Kumagai and Oba) uses a static permittivity of 23 to 25 by axis. Of three sites it is on the one that is lowest at a charge of +3, by 0.13 and 0.47 eV in PBEsol. Its other charges were started only there, and on another site its levels may differ. Of the 16 sites that N has, only three were calculated.", "As the Fermi level rises through the gap, the defect's charge seems to go from +3 to +2, then +1, then 0. (+3/+2) lies 1.55 eV above the valence-band top and 2.00 eV below the conduction-band bottom. (+2/+1) lies 2.14 eV above the valence-band top and 1.41 eV below the conduction-band bottom. (+1/0) isn't settled: at a charge of 0, its electron might trap itself in so polar a crystal, and no distortion that would trap it was calculated. It isn't known whether the defect can turn negative.", "Counting from the valence-band top, the study from r²SCAN's energies, in HSE06's gap of 3.2 eV, has (+3/+2) at 1.24 eV; (+2/+1) at 1.86 eV; (+1/0) not settled. That puts (+3/+2) 1.92 eV and (+2/+1) 1.31 eV below HSE06's conduction-band bottom.", "At a charge of +3, its 4 nearest Hf (at first 2.11 to 2.27 Å away) move about 0.25 Å outwards. At a charge of +2, with one unpaired electron and 55% of the atoms' spin on three Hf, its 4 nearest Hf (at first 2.11 to 2.27 Å away) move about 0.15 Å outwards. At a charge of +1, its 4 nearest Hf (at first 2.11 to 2.27 Å away) move about 0.05 Å outwards.", "The study in r²SCAN has these doubts, which the hybrid hasn't tested. With the Fermi level at the valence-band top, O on N's site and a distant vacancy of O together cost 0.9 eV less, so there this vacancy may turn into such a pair. A separate search, for the crystal's doping limits, found this defect lower, with a formation energy at the valence-band top of 5.99 eV at a charge of −1, though perhaps on another site. So a stable charge or a level may be missing or wrong here.", "Another form of this crystal is 2 meV per atom lower, so this one may be unstable to a distortion that this supercell can't hold."]}, "run_times": {"this_property": ["Our DFT code, r²SCAN DFPT permittivity and Born charges with their ground state (40 atoms, 3×3×3 k-mesh, further k-points of its own for the field's response): 2.9 min on 16 vCPUs (Intel Xeon).", "Our DFT code, RPA@r²SCAN dielectric matrix at one q-point with its ground state (40 atoms, 1 k-point, 2,118 empty bands, 100 eV screening cutoff): 1.9 min on 16 vCPUs (Intel Xeon).", "Our DFT code, DD-RSH-CAM single point (40 atoms, 3×3×3 k-mesh): 14 min on 32 vCPUs (Intel Xeon).", "Our DFT code, DD-RSH-CAM's screened stand-in single point with band energies (40 atoms, 3×3×3 k-mesh, bands at 1 k-point): 18 min on 32 vCPUs (Intel Xeon).", "Our DFT code, r²SCAN single point (40 atoms, 3×3×3 k-mesh): 23 s on 16 vCPUs (AMD EPYC).", "Our DFT code, HSE06 single point with band energies (40 atoms, 3×3×3 k-mesh, bands at 1 k-point): 13 min on 32 vCPUs (Intel Xeon).", "Our DFT code, r²SCAN single point with band energies (40 atoms, 48 k-points, bands at 4 k-points): 51 s on 16 vCPUs (AMD EPYC).", "Our DFT code, r²SCAN DFPT Γ-point phonons, permittivity and Born charges with their ground state (40 atoms, 3×3×3 k-mesh, further k-points of its own for the field's response): 11 min on 16 vCPUs (AMD EPYC).", "pydefect, finite-size charge corrections, 13 runs: 2 to 4 s each on 4 vCPUs, summing to 32 s.", "Its runs, timed or not, include those on the perfect crystal, and the semilocal search for the defect's structures."]}}